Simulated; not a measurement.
{"material": "amorphous Hf₇₀Al₂₅La₅ oxide", "family": "amorphous high-κ oxides", "design": {"base": "Hf", "second": "La", "second_percent": 5, "third": "Al", "third_percent": 25, "fourth": null, "fourth_percent": 0, "nitrogen": 0}, "nominal_atomic_percent": {"Al": 8.77, "Hf": 24.56, "La": 1.75, "O": 64.91}, "method": "One cell of this glass, which learned potentials quenched from the melt and DFT then relaxed. One cell's values scatter about the glass's. Springs kept the hot anions from pairing. So fast a quench leaves more disorder than a real glass has, and the composition may really crystallise or unmix. VASP then calculated the cells in r²SCAN+rVV10 at one k-point, without spin. A cell counts as relaxed if no force is over 0.15 eV/Å. A learned potential proposes how the ions follow a strain or a field, and directions in which it slides are pinned. That can leave one cell's modulus a fifth too high. The moduli are Voigt's averages, an upper bound. Neighbours are counted within 1.32 times the cation's usual distance to its three nearest anions, and their means are over the cations. The mean bond length averages each kind of bond's median. The formation energy is from the elements' crystals and molecules, whose runs had their own cutoff and k-meshes, with no correction. The electrons' responses are plain r²SCAN's. The spectrum is of independent electrons on a finer mesh, with the empty bands raised by HSE06's shift. Tauc's line is fitted where α is 30,000 to 200,000 per cm, and no gap is given where it ends well below the cells' lowest transitions. The index is at 633 nm, from ε∞ in a finite field, with that spectrum's dispersion.", "check_against_measurements": {"summary": "Against measurements on dense films and bulk glasses of oxides and oxynitrides, this method's mean error, and its root-mean-square error in a change, were: density 1% low and 5% (45 cases); Young's modulus 18% low and 21% (29 cases); index 1% high and 3% (34 cases); dielectric constant κ 3% low and 37% (76 cases); Tauc gap 13% low and 23% (31 cases, and 1 with no value). Over amorphous materials of all sorts, they were 1% high and 2% for 50 bond lengths, and 1% high and 13% for 53 coordination numbers. No formation energy or thermal conductivity was compared.", "properties": {"density": {"bar": "met", "least_change_taken_as_resolved": "12%"}, "Young's modulus": {"bar": "missed, with an error in a change of 21% (23% among films), against a bar of 11% and 64% for predicting no change", "least_change_taken_as_resolved": "26%"}, "refractive index": {"bar": "missed, with an error in a change of 4.1% among films, against a bar of 3.5% and 19% for predicting no change", "least_change_taken_as_resolved": "7%"}, "dielectric constant κ": {"bar": "missed, with an error in a change of 37% (45% among films), against a bar of 15% and 90% for predicting no change", "least_change_taken_as_resolved": "57%"}, "Tauc gap": {"bar": "missed, with an error in a change of 23%, against a bar of 9% and 39% for predicting no change", "least_change_taken_as_resolved": "26%"}, "mean bond length": {"bar": "missed, with an error in a change of 2.7% among films, against a bar of 2% and 22% for predicting no change", "least_change_taken_as_resolved": "4%"}, "mean coordination number": {"bar": "missed, with an error in a change of 13% (15% among films), against a bar of 10% and 69% for predicting no change", "least_change_taken_as_resolved": "17%"}}}, "atoms_in_the_cell": {"Al": 9, "Hf": 25, "La": 1, "O": 65}, "density_g_per_cm3": 7.804, "youngs_modulus_gpa": 128.513, "mean_coordination": 5.829, "mean_bond_length_angstrom": 2.045, "formation_energy_ev_per_atom": -3.6, "bulk_modulus_gpa": 129.12, "shear_modulus_gpa": 48.164, "failures": [], "structure_from_the_learned_potential": {"cubic_cell_side_angstrom": 10.8, "positions_angstrom": {"Al": [[9.654, 4.6, 3.402], [5.038, 7.831, 4.878], [6.499, 5.207, 4.354], [7.651, 2.225, 3.716], [0.145, 4.225, 9.68], [9.458, 4.82, 6.453], [5.206, 2.672, 2.663], [1.383, 6.144, 3.808], [0.529, 8.886, 9.68]], "Hf": [[9.337, 9.341, 1.506], [1.088, 2.832, 4.815], [3.376, 5.875, 6.277], [1.989, 1.142, 10.264], [6.244, 3.593, 6.703], [7.122, 1.408, 0.282], [1.867, 3.897, 1.815], [10.096, 2.055, 1.441], [1.915, 9.868, 2.003], [2.587, 6.089, 9.568], [0.836, 0.332, 7.072], [0.052, 6.41, 1.115], [6.399, 10.465, 3.073], [8.146, 5.532, 9.193], [7.146, 6.321, 1.575], [4.6, 9.245, 0.209], [0.547, 7.911, 6.572], [8.552, 9.285, 8.674], [5.169, 3.882, 10.061], [2.848, 3.13, 7.784], [5.977, 0.566, 8.035], [4.057, 6.532, 2.033], [3.662, 0.173, 4.985], [3.548, 8.958, 7.89], [8.725, 0.427, 6.185]], "La": [[8.717, 7.639, 4.623]], "O": [[3.322, 8.458, 1.64], [4.437, 7.716, 6.54], [6.343, 3.326, 4.146], [8.689, 2.593, 0.127], [6.058, 2.025, 9.448], [5.725, 2.99, 0.899], [3.64, 3.372, 2.316], [5.666, 7.63, 1.194], [5.07, 9.45, 4.22], [2.201, 7.185, 7.787], [6.522, 4.439, 8.466], [9.813, 5.483, 10.341], [0.672, 0.357, 0.934], [10.51, 1.421, 5.731], [5.656, 5.452, 2.684], [4.701, 10.18, 9.174], [3.842, 6.803, 4.064], [3.387, 2.692, 9.846], [6.746, 1.593, 2.371], [4.003, 5.412, 0.189], [8.913, 7.298, 1.22], [1.18, 7.518, 10.519], [7.85, 9.059, 2.914], [9.77, 9.397, 10.379], [7.765, 4.746, 5.887], [1.716, 4.445, 3.768], [4.71, 2.351, 7.252], [9.802, 0.102, 7.916], [10.084, 9.344, 5.723], [10.463, 8.328, 8.288], [1.001, 2.248, 2.847], [3.87, 4.996, 8.194], [7.854, 7.417, 8.811], [5.117, 4.971, 5.674], [10.476, 6.344, 3.398], [9.135, 2.837, 3.162], [1.989, 6.196, 2.135], [0.282, 8.642, 2.116], [4.538, 10.474, 6.743], [9.519, 4.33, 8.148], [3.227, 10.794, 0.637], [0.681, 2.715, 10.774], [1.444, 4.537, 8.544], [10.512, 4.398, 1.846], [6.555, 7.029, 4.694], [8.816, 0.451, 1.532], [1.701, 6.773, 5.36], [7.382, 10.676, 9.568], [6.019, 10.384, 1.103], [1.456, 1.738, 8.341], [7.402, 9.933, 7.063], [7.359, 1.814, 6.831], [1.995, 9.545, 6.567], [10.291, 4.105, 5.083], [4.728, 1.169, 3.678], [2.358, 4.073, 6.081], [3.842, 7.858, 9.634], [8.071, 5.441, 3.279], [7.745, 0.599, 4.419], [6.932, 5.229, 10.794], [9.883, 6.529, 6.331], [1.688, 10.122, 9.141], [2.308, 1.477, 5.871], [2.23, 10.281, 3.83], [1.38, 5.061, 0.102]]}}, "structure_relaxed_by_dft": {"cubic_cell_side_angstrom": 10.778, "positions_angstrom": {"Al": [[9.656, 4.584, 3.4], [5.02, 7.809, 4.864], [6.498, 5.197, 4.354], [7.647, 2.213, 3.717], [0.117, 4.219, 9.633], [9.441, 4.805, 6.447], [5.198, 2.696, 2.666], [1.414, 6.14, 3.789], [0.524, 8.883, 9.667]], "Hf": [[9.32, 9.332, 1.506], [1.094, 2.816, 4.792], [3.37, 5.861, 6.273], [1.984, 1.141, 10.241], [6.228, 3.572, 6.668], [7.097, 1.404, 0.288], [1.863, 3.892, 1.788], [10.073, 2.057, 1.425], [1.91, 9.847, 2.001], [2.576, 6.08, 9.552], [0.843, 0.326, 7.051], [0.043, 6.399, 1.115], [6.376, 10.451, 3.072], [8.112, 5.508, 9.171], [7.135, 6.306, 1.58], [4.586, 9.217, 0.216], [0.552, 7.887, 6.561], [8.539, 9.27, 8.65], [5.163, 3.869, 10.022], [2.827, 3.115, 7.767], [5.976, 0.557, 8.021], [4.05, 6.49, 2.019], [3.656, 0.168, 4.983], [3.551, 8.946, 7.881], [8.719, 0.433, 6.169]], "La": [[8.72, 7.613, 4.577]], "O": [[3.306, 8.428, 1.647], [4.433, 7.695, 6.526], [6.346, 3.319, 4.166], [8.659, 2.607, 0.124], [6.049, 2.026, 9.423], [5.689, 2.967, 0.895], [3.651, 3.446, 2.342], [5.651, 7.604, 1.189], [5.039, 9.433, 4.214], [2.196, 7.173, 7.774], [6.504, 4.425, 8.435], [9.779, 5.485, 10.316], [0.659, 0.348, 0.923], [10.494, 1.416, 5.708], [5.657, 5.425, 2.685], [4.694, 10.161, 9.166], [3.817, 6.78, 4.053], [3.369, 2.678, 9.83], [6.723, 1.601, 2.379], [3.985, 5.392, 0.188], [8.89, 7.296, 1.226], [1.172, 7.519, 10.508], [7.82, 9.044, 2.906], [9.743, 9.386, 10.36], [7.751, 4.749, 5.884], [1.676, 4.434, 3.744], [4.697, 2.347, 7.243], [9.783, 0.108, 7.902], [10.06, 9.325, 5.709], [10.452, 8.33, 8.267], [1.018, 2.231, 2.82], [3.86, 4.977, 8.19], [7.83, 7.404, 8.813], [5.109, 4.968, 5.658], [10.475, 6.324, 3.389], [9.128, 2.828, 3.157], [1.988, 6.172, 2.109], [0.273, 8.627, 2.14], [4.541, 10.45, 6.737], [9.504, 4.297, 8.139], [3.216, 10.764, 0.638], [0.661, 2.712, 10.724], [1.431, 4.53, 8.505], [10.494, 4.384, 1.832], [6.543, 7.019, 4.668], [8.788, 0.464, 1.541], [1.702, 6.747, 5.354], [7.367, 10.649, 9.561], [6.01, 10.359, 1.101], [1.445, 1.727, 8.328], [7.39, 9.917, 7.05], [7.349, 1.814, 6.809], [2.006, 9.525, 6.542], [10.273, 4.082, 5.083], [4.7, 1.193, 3.68], [2.365, 4.058, 6.052], [3.835, 7.834, 9.621], [8.071, 5.422, 3.276], [7.732, 0.583, 4.407], [6.915, 5.207, 0.0], [9.867, 6.513, 6.33], [1.702, 10.093, 9.111], [2.307, 1.475, 5.876], [2.213, 10.27, 3.829], [1.358, 5.053, 0.079]]}}, "run_times": ["melt and quench on the learned potential PET-MAD-S 1.6 (with VASP's single points, to correct its pressure), 6 runs (97 to 102 atoms): 5,649 to 12,296 s each on 4 vCPUs (AMD EPYC).", "r²SCAN+rVV10 relaxation in VASP, 6 runs (97 to 102 atoms): 213 to 1,066 s each on 16 vCPUs (AMD EPYC, Intel Xeon).", "r²SCAN response to a field in VASP, 4 runs (97 to 102 atoms): 1,352 to 1,751 s each on 16 vCPUs (AMD EPYC).", "r²SCAN+rVV10 force constants in VASP, 4 runs (97 to 102 atoms): 333 to 793 s each on 16 vCPUs (AMD EPYC).", "r²SCAN+rVV10 elastic constants in VASP, 6 runs (97 to 102 atoms): 483 to 1,738 s each on 16 vCPUs (AMD EPYC).", "HSE06 levels in VASP, 4 runs (97 to 102 atoms): 177 to 344 s each on 16 vCPUs (AMD EPYC, Intel Xeon).", "r²SCAN optical spectrum in VASP, 4 runs (97 to 102 atoms): 323 to 1,186 s each on 16 vCPUs (AMD EPYC)."]}